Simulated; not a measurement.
{"formula": "V2Fe3Ge2", "space_group": "R3m", "property": "band gap", "method": {"name": "HSE06, without phonons or spin–orbit coupling, but for the values that name the coupling", "program": "dft", "known_error": "In our tests on eight compounds of Cr, Fe, Co or Ni without moments, HSE06's gap was always wider than the measured one, by 0.5 to 2.3 eV, about as much as it lay above plain r²SCAN's."}, "notes": ["Coordinates of k are in the reciprocal axes of the conventional cell.", "The remaining notes are on the crystal's structure and ground state.", "r²SCAN puts the magnetic metals Cr, Fe and Co too low in energy beside many of their compounds, so one that has been made can seem unstable, most of all where that element is among its competing phases."], "values": {"band_gap_eV": 1.26, "gap_type": "indirect", "valence_top_at": "Γ", "conduction_bottom_at": "zone-boundary point k = (0, 0.5, 1)", "least_direct_gap_eV": 1.5, "least_direct_gap_at": "zone-boundary point k = (0, 0.5, 1)", "band_gap_with_spin_orbit_eV": 1.23}, "structure": {"cell": {"a": 3.95, "c": 19.143}, "sites": [["V", "3a", 0, 0, 0], ["V", "3a", 0, 0, 0.4904], ["Fe", "3a", 0, 0, 0.1227], ["Fe", "3a", 0, 0, 0.6177], ["Fe", "3a", 0, 0, 0.8707], ["Ge", "3a", 0, 0, 0.2522], ["Ge", "3a", 0, 0, 0.7414]], "relaxed_in": "r²SCAN", "starting_structure": "a calculated one from the Open Quantum Materials Database"}, "ground_state": {"method": "r²SCAN", "program": "dft", "energy_above_hull_meV_per_atom": 86, "band_gap_eV": 0.46, "magnetic_order": "none"}, "notes_on_the_results": {"notes": ["The gap with spin–orbit coupling is HSE06's, less the 0.03 eV that the coupling takes from the gap in r²SCAN on this structure."]}, "run_times": {"this_property": ["HSE06 single point with band energies (7 atoms, 196 k-points, bands at 4 k-points): 40 s on 16 vCPUs (AMD EPYC).", "r²SCAN+SOC single point with band energies (7 atoms, 196 k-points, with a search for the band edges): 29 s on 16 vCPUs (AMD EPYC).", "Together these used 18 vCPU-minutes.", "Of these, the runs added for a study of the band edges with spin–orbit coupling used 7.7 vCPU-minutes."]}}